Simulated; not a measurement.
{"formula": "InGeTe3", "space_group": "R-3", "property": "one free layer's structure and bands, and the energy to peel it off the crystal", "method": {"name": "r²SCAN+rVV10, with HSE06 for the gap that is marked so", "program": "dft", "known_error": "In our tests its exfoliation energies lay within the wide scatter of measurements for three crystals and 35% under the one measurement for a fourth, the gaps of 11 monolayers were on average a fifth narrower than tunnelling spectra give on a substrate (which itself narrows them), and the ionisation energies of three dichalcogenides were within 0.15 eV of the usual values on a substrate, so that with the narrow gaps their affinities came out 0.4 to 0.6 eV too large, while wide-gap BN's ionisation energy was 1.5 eV too small. Those tests were all without HSE06."}, "notes": ["The layer's other figures leave out spin–orbit coupling.", "The shortest contact between the crystal's layers is Te–Te.", "The layer was relaxed with about 14 Å of vacuum between its images, keeping its symmetry, and wasn't tested for distortions or unstable vibrations. Its cell is converged to about 0.3% by its stress, with any steps made between relaxations in fixed cells.", "The space group and the ground state are the bulk crystal's, as are the sizes of the errors in the later notes, though their warnings about the method hold for the layer too.", "The remaining notes are on the crystal's structure and ground state.", "Without spin–orbit coupling, a narrow gap in r²SCAN+rVV10 of a compound of Sb, Te, Hg or Tl can be too wide as well as too narrow.", "With spin–orbit coupling a gap in r²SCAN+rVV10 is usually too narrow, so it needn't be nearer the real one than the gap without."], "caution": "Some of these results are doubtful; see the notes after them.", "structure": {"free_layer": {"layer_group_in_its_standard_setting": "p-31m", "cell": {"a": 7.144, "b": 7.144, "gamma": 120.0}, "columns": ["element", "x", "y", "height_Å"], "atoms": [["In", 0.3333, 0.6667, 0.0], ["In", 0.6667, 0.3333, 0.0], ["Ge", 0.0, 0.0, -1.204], ["Ge", 0.0, 0.0, 1.204], ["Te", 0.0, 0.3474, -1.898], ["Te", 0.3474, 0.0, -1.898], ["Te", 0.6526, 0.6526, -1.898], ["Te", 0.0, 0.6526, 1.898], ["Te", 0.3474, 0.3474, 1.898], ["Te", 0.6526, 0.0, 1.898]], "relaxed_in": "r²SCAN+rVV10"}, "bulk_crystal": {"cell": {"a": 7.144, "c": 21.591}, "sites": [["In", "6c", 0, 0, 0.1664], ["Ge", "6c", 0, 0, 0.4442], ["Te", "18f", 0.0012, 0.348, 0.4119]], "relaxed_in": "r²SCAN+rVV10", "starting_structure": "a calculated one from the Open Quantum Materials Database"}}, "values": {"exfoliation_energy_meV_per_Å2": 17.1, "exfoliation_energy_meV_per_atom": 76, "layer_band_gap_eV": 1.32, "layer_gap_is_direct": true, "layer_valence_top_at": "Γ", "layer_conduction_bottom_at": "Γ", "layer_band_gap_hse06_eV": 1.62, "layer_band_gap_with_spin_orbit_eV": 1.03, "layer_ionisation_energy_eV": 5.54, "layer_electron_affinity_eV": 4.22, "layer_magnetic_order": "none", "layer_thickness_between_outermost_nuclei_Å": 3.8, "layer_strain_when_freed_percent": 0.0, "layer_spacing_in_the_crystal_Å": 7.2, "shortest_contact_between_layers_Å": 4.12}, "ground_state": {"method": "r²SCAN+rVV10", "program": "dft", "energy_above_hull_meV_per_atom": 0, "magnetic_order": "none"}, "notes_on_the_results": {"notes": ["Where the edges lie is less sure than the gap, since other valleys may come close.", "In HSE06, by the DFT code, at the same positions and without spin–orbit coupling, the layer's gap is 1.62 eV, direct or nearly so. The crystal's gap in HSE06 is 1.15 eV.", "In the DFT code's r²SCAN+rVV10, the layer's gap is 1.03 eV with spin–orbit coupling and 1.32 eV without."]}, "run_times": {"this_property": ["r²SCAN+rVV10 single point, 6 runs (10 atoms): from 14 s (25 k-points, cell with vacuum) to 31 s (150 k-points) on 4 vCPUs, summing to 2.2 min.", "r²SCAN+rVV10 single point, 3 runs (10 atoms, 150 k-points): 8 to 13 s each on 16 vCPUs (AMD EPYC), summing to 34 s.", "r²SCAN+rVV10 relaxation in a fixed cell, 2 runs (10 atoms, 25 k-points, cell with vacuum): 6 s (5 steps) and 9 s (4 steps) on 16 vCPUs (AMD EPYC).", "r²SCAN+rVV10 single point with band energies, 2 runs (10 atoms, bands at 28 k-points, cell with vacuum): 9 s (16 k-points) and 11 s (12 k-points) on 16 vCPUs (AMD EPYC).", "r²SCAN+rVV10 single point with band energies, 2 runs (10 atoms, cell with vacuum): 13 s (16 k-points, bands at 3 k-points) and 14 s (12 k-points, bands at 11 k-points) on 4 vCPUs (AMD EPYC).", "HSE06 single point with band energies (10 atoms, 32 k-points, bands at 6 k-points, cell with vacuum): 38 s on 32 vCPUs (AMD EPYC).", "HSE06 single point with band energies (10 atoms, 4×4×4 k-mesh, bands at 3 k-points): 41 s on 16 vCPUs (AMD EPYC).", "r²SCAN+rVV10+SOC single point with band energies, 2 runs (10 atoms, 12 k-points, cell with vacuum): 26 s (bands at 8 k-points) and 60 s (with a search for the band edges over many further k-points) on 16 vCPUs (AMD EPYC).", "Together these used 83 vCPU-minutes."]}}